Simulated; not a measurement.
{"formula": "LaYMn4Si4", "space_group": "P4/mmm", "property": "relaxed structure and formation energy", "method": {"name": "r²SCAN", "program": "dft", "known_error": "On magnetic metals in our tests, it missed measured formation enthalpies by 0.08 eV per atom and volumes by 2% on average. Its competing phases and elements may have used any of our builds. Put on one zero, their energies agreed within 0.13 meV per atom in nine of ten, but about one magnetic run in fifty ended in another state."}, "notes": ["A learned potential took the relaxation's first steps, and DFT finished it. No distortion of lower symmetry was looked for, except any that an order of spins or orbitals brings, so the crystal may be unstable against one.", "The hull is built from a list of measured and predicted phases of these elements, in the same method. Most of those were relaxed by a learned potential and then loosely by DFT, which in a few left the potential's cell as it was.", "In our tests the cohesive energies of 22 transition metals missed by 0.4 eV per atom on average, and a compound carries its elements' errors in proportion.", "The states at the Fermi level are averaged over about 0.1 eV.", "A label such as Si1 counts that element's sites, in the structure's order.", "Our list of phases has no other structure of this formula, so none was compared.", "The relaxed crystal is itself among the listed phases, one from the Materials Project.", "r²SCAN can give a metal moments that are too large, or that the real one lacks, and can choose the wrong order.", "r²SCAN's large moments on Mn made several metals' volumes over 5% too large in our tests."], "values": {"formation_energy_eV_per_atom": -0.627, "energy_above_hull_meV_per_atom": 4, "cohesive_energy_eV_per_atom": 4.59, "band_gap_eV": 0.0, "states_at_fermi_level_per_eV_per_atom": 0.53, "unenhanced_sommerfeld_coefficient_mJ_per_K2_per_mol_of_atoms": 1.25, "density_g_per_cm3": 5.26, "volume_Å3_per_atom": 17.66, "magnetic_order": "antiferromagnetic", "kind_of_order_is_decided_in_this_method": true, "net_moment_μB_per_formula_unit": 0.0, "dimensions_of_bonding": 3, "is_polar": false, "nearest_neighbours_Å": {"Si–Si": 2.39, "Mn–Si": 2.46, "Y–Si": 3.13, "La–Si": 3.16}, "neighbours": {"La": "8 Si at 3.16 Å and 8 Mn at 3.40 Å", "Y": "8 Si at 3.13 Å and 8 Mn at 3.28 Å", "Mn": "4 Si (2 at 2.46 and 2 at 2.49 Å), 4 Mn at 2.89 Å, 2 Y at 3.28 Å and 2 La at 3.40 Å", "Si1": "1 Si at 2.39 Å, 4 Mn at 2.46 Å and 4 Y at 3.13 Å", "Si2": "4 Mn at 2.49 Å, 1 Si at 2.57 Å and 4 La at 3.16 Å"}, "lowest_mixture_of_other_formulas": [{"formula": "LaMn2Si2", "space_group": "I4/mmm", "share_of_atoms": 0.5, "formation_energy_eV_per_atom": -0.631, "structure_is_from": "the Materials Project"}, {"formula": "YMn2Si2", "space_group": "I4/mmm", "share_of_atoms": 0.5, "formation_energy_eV_per_atom": -0.631, "structure_is_from": "the Materials Project"}], "energy_above_that_mixture_meV_per_atom": 4}, "structure": {"cell": {"a": 4.09, "c": 10.56}, "sites": [["La", "1a", 0, 0, 0], ["Y", "1d", 0.5, 0.5, 0.5], ["Mn", "4i", 0, 0.5, 0.2571], ["Si", "2g", 0, 0, 0.3867], ["Si", "2h", 0.5, 0.5, 0.1218]], "relaxed_in": "r²SCAN", "before_relaxation": {"source": "a calculated one from the Materials Project", "space_group": "P4/mmm", "cell": {"a": 3.931, "c": 10.762}, "sites": [["La", "1a", 0, 0, 0], ["Y", "1d", 0.5, 0.5, 0.5], ["Mn", "4i", 0, 0.5, 0.2578], ["Si", "2g", 0, 0, 0.3856], ["Si", "2h", 0.5, 0.5, 0.1312]]}}, "notes_on_the_results": {"notes": ["The formation energy is relative to double hcp La, hcp Y (ferromagnetic in r²SCAN, unlike the real metal; the moments lower that metal by about 40 meV per Y atom), antiferromagnetic δ-Mn (lower in r²SCAN than its usual form) and diamond Si."]}, "run_times": {"relaxation_and_ground_state": ["The learned potential PET-OMat, first guess at the structure, which DFT may not use (10 atoms): 9 s on 4 vCPUs (AMD EPYC).", "r²SCAN single point, 27 runs: from 6 s (10 atoms, 196 k-points, light settings) to 2.2 min (20 atoms, 324 k-points, spin-polarised) on 4 vCPUs, summing to 11 min.", "r²SCAN single point (10 atoms, 196 k-points, spin-polarised, light settings): 3 s on one H100 GPU.", "r²SCAN single point, 6 runs (20 atoms, spin-polarised, light settings): from 8 s (100 k-points) to 20 s (108 k-points) on 16 vCPUs (AMD EPYC), summing to 76 s.", "r²SCAN relaxation (10 atoms, 256 k-points, spin-polarised, 6 steps): 4 s on one H100 GPU.", "r²SCAN relaxation, 5 runs (spin-polarised, 6 steps): from 28 s (10 atoms, 196 k-points) to 76 s (10 atoms, 256 k-points) on 4 vCPUs, summing to 4.3 min.", "r²SCAN relaxation (20 atoms, 128 k-points, spin-polarised, 7 steps): 49 s on 16 vCPUs (AMD EPYC).", "r²SCAN single point with band energies (20 atoms, 324 k-points, bands at 77 k-points, spin-polarised): 1.8 min on 4 vCPUs (AMD EPYC).", "Together these used 1.7 vCPU-hours and 7 s of an H100."]}}